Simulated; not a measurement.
{"material": "amorphous Al₀.₉Sn₀.₁O₁.₅₅ on 4H-SiC", "family": "amorphous insulators on GaN and silicon carbide", "design": {"channel": "4H-SiC", "host": "Al", "guest": "Sn", "share": 0.1, "nitrogen": 0}, "what": "one periodic stack of amorphous Al₀.₉Sn₀.₁O₁.₅₅ and 4H-SiC(0001), with two interfaces", "formula": "Al40Sn4C120H24O80Si120", "method": "Quenched from the melt with the learned potential PET-MAD, and partly relaxed in r²SCAN with the channel's inner planes held. The barriers use this stack's line-up, HSE06 edges for the channel, and dielectric-dependent PBE0 edges for the vibrating glass. The channel is two mirrored halves, whose backs are capped with hydrogen and face each other across a gap.", "check_against_measurements": {"summary": "Barriers for holes were compared with 18 photoemission values from three groups, mostly of simple oxides on GaN. A change of insulator within one group's values was 0.63 eV off, against 1.03 eV for predicting no change, but among the metal oxides alone it was hardly better than predicting no change. Barriers for electrons failed the same check (1.6 eV off, no better than no change), and oxynitrides, the interface's own dipole and the other properties are unchecked.", "properties": {"barrier for holes": {"bar": "missed, with an error in a change of 0.63 eV, where 0.5 was allowed and predicting no change gives 1.03", "least_change_taken_as_resolved": "0.65 eV"}}, "failed": {"barrier for electrons": "an error in a change of 1.63 eV, against a bar of 0.50 and 1.60 for predicting no change"}}, "known_limit": "Against 12 measured cases on GaN and SiC, ten of this method's conduction edges were within about 0.8 eV, as often high as low. MgO's was about 3 eV too low, and that of an oxide of Al and Ti 1.5 eV too high. So a change in the barrier for electrons between insulators was no better than predicting none.", "caveats": ["By our own rule, a cell is partly crystallised if its cations' strongest Bragg peak is over half a perfect crystal's. Glassy ones have 0.15 to 0.4 of it, and some lie between.", "The hybrid's gaps of these glasses can miss those of real films by about 2 eV either way. Silica's is 9.9 eV against a measured 8.9 (Afanas'ev and Stesmans, 2000), and MgO's barriers on GaN are 2.3 eV for holes and 0.1 for electrons, against a measured 1.2 and 2.8 (Supardan and colleagues, 2019)."], "against_photoemission": "This very pair wasn't compared. In the check's Al₂O₃ on 4H-SiC, the insulator's conduction edge over the channel's valence edge is 0.82 eV below one group's measured value, and the barrier for holes is 0.71 eV above one group's measured value. This design may miss by another amount.", "quench_ps": 13.8, "partly_crystallised": false, "strongest_bragg_peak_of_the_cations": 0.165, "barriers_ev": {"electrons": null, "holes": null}, "r2scan_gap_at_one_k_point_ev": 0.014, "largest_force_left_ev_angstrom": 0.085, "structure_from_learned_potential": {"lattice_angstrom": [[9.228, 5.328, 0.0], [-9.228, 5.328, 0.0], [0.0, 0.0, 44.64]], "sites_fractional": [["Si", 0.0048, 0.4965, 0.6152], ["Si", 0.1704, 0.8353, 0.6144], ["Si", 0.0033, 0.0021, 0.613], ["Si", 0.1664, 0.3281, 0.6154], ["Si", 0.3335, 0.6656, 0.6168], ["Si", 0.331, 0.166, 0.6154], ["Si", 0.497, 0.5022, 0.6136], ["Si", 0.6707, 0.8363, 0.6142], ["Si", 0.5053, 0.0094, 0.6152], ["Si", 0.6658, 0.3339, 0.613], ["Si", 0.8299, 0.6613, 0.616], ["Si", 0.8348, 0.1653, 0.6113], ["C", 0.1687, 0.6659, 0.601], ["C", 0.3356, 0.0026, 0.5999], ["C", 0.1682, 0.1664, 0.5989], ["C", 0.3305, 0.4997, 0.6006], ["C", 0.4997, 0.8347, 0.6019], ["C", 0.4981, 0.3345, 0.5999], ["C", 0.6664, 0.6666, 0.5999], ["C", 0.8352, 0.9992, 0.5982], ["C", 0.6698, 0.17, 0.5986], ["C", 0.8371, 0.4992, 0.6005], ["C", 0.9987, 0.8306, 0.6011], ["C", 0.003, 0.3323, 0.5993], ["Si", 0.1673, 0.6663, 0.5583], ["Si", 0.3338, 0.0008, 0.558], ["Si", 0.1672, 0.1669, 0.5575], ["Si", 0.3325, 0.5, 0.5581], ["Si", 0.4992, 0.8332, 0.5587], ["Si", 0.499, 0.3333, 0.5578], ["Si", 0.6668, 0.6667, 0.5579], ["Si", 0.8336, 0.9995, 0.557], ["Si", 0.6669, 0.1672, 0.5572], ["Si", 0.8344, 0.5, 0.5581], ["Si", 0.9993, 0.8324, 0.5583], ["Si", 0.0009, 0.3335, 0.5576], ["C", 0.1667, 0.5, 0.5435], ["C", 0.3333, 0.8333, 0.5435], ["C", 0.1667, 1.0, 0.5435], ["C", 0.3333, 0.3333, 0.5435], ["C", 0.5, 0.6667, 0.5435], ["C", 0.5, 0.1667, 0.5435], ["C", 0.6667, 0.5, 0.5435], ["C", 0.8333, 0.8333, 0.5435], ["C", 0.6667, 1.0, 0.5435], ["C", 0.8333, 0.3333, 0.5435], ["C", 0.0, 0.6667, 0.5435], ["C", 0.0, 0.1667, 0.5435], ["Si", 0.1667, 0.5, 0.5011], ["Si", 0.3333, 0.8333, 0.5011], ["Si", 0.1667, 1.0, 0.5011], ["Si", 0.3333, 0.3333, 0.5011], ["Si", 0.5, 0.6667, 0.5011], ["Si", 0.5, 0.1667, 0.5011], ["Si", 0.6667, 0.5, 0.5011], ["Si", 0.8333, 0.8333, 0.5011], ["Si", 0.6667, 1.0, 0.5011], ["Si", 0.8333, 0.3333, 0.5011], ["Si", 0.0, 0.6667, 0.5011], ["Si", 0.0, 0.1667, 0.5011], ["C", 0.1667, 0.6667, 0.487], ["C", 0.3333, 0.0, 0.487], ["C", 0.1667, 0.1667, 0.487], ["C", 0.3333, 0.5, 0.487], ["C", 0.5, 0.8333, 0.487], ["C", 0.5, 0.3333, 0.487], ["C", 0.6667, 0.6667, 0.487], ["C", 0.8333, 0.0, 0.487], ["C", 0.6667, 0.1667, 0.487], ["C", 0.8333, 0.5, 0.487], ["C", 0.0, 0.8333, 0.487], ["C", 0.0, 0.3333, 0.487], ["Si", 0.1667, 0.6667, 0.4447], ["Si", 0.3333, 0.0, 0.4447], ["Si", 0.1667, 0.1667, 0.4447], ["Si", 0.3333, 0.5, 0.4447], ["Si", 0.5, 0.8333, 0.4447], ["Si", 0.5, 0.3333, 0.4447], ["Si", 0.6667, 0.6667, 0.4447], ["Si", 0.8333, 0.0, 0.4447], ["Si", 0.6667, 0.1667, 0.4447], ["Si", 0.8333, 0.5, 0.4447], ["Si", 0.0, 0.8333, 0.4447], ["Si", 0.0, 0.3333, 0.4447], ["C", 1.0, 0.5, 0.4307], ["C", 0.1667, 0.8333, 0.4307], ["C", 0.0, 0.0, 0.4307], ["C", 0.1667, 0.3333, 0.4307], ["C", 0.3333, 0.6667, 0.4307], ["C", 0.3333, 0.1667, 0.4307], ["C", 0.5, 0.5, 0.4307], ["C", 0.6667, 0.8333, 0.4307], ["C", 0.5, 1.0, 0.4307], ["C", 0.6667, 0.3333, 0.4307], ["C", 0.8333, 0.6667, 0.4307], ["C", 0.8333, 0.1667, 0.4307], ["Si", 1.0, 0.5, 0.3883], ["Si", 0.1667, 0.8333, 0.3883], ["Si", 0.0, 0.0, 0.3883], ["Si", 0.1667, 0.3333, 0.3883], ["Si", 0.3333, 0.6667, 0.3883], ["Si", 0.3333, 0.1667, 0.3883], ["Si", 0.5, 0.5, 0.3883], ["Si", 0.6667, 0.8333, 0.3883], ["Si", 0.5, 1.0, 0.3883], ["Si", 0.6667, 0.3333, 0.3883], ["Si", 0.8333, 0.6667, 0.3883], ["Si", 0.8333, 0.1667, 0.3883], ["C", 0.1667, 0.6667, 0.3741], ["C", 0.3333, 0.0, 0.3741], ["C", 0.1667, 0.1667, 0.3741], ["C", 0.3333, 0.5, 0.3741], ["C", 0.5, 0.8333, 0.3741], ["C", 0.5, 0.3333, 0.3741], ["C", 0.6667, 0.6667, 0.3741], ["C", 0.8333, 0.0, 0.3741], ["C", 0.6667, 0.1667, 0.3741], ["C", 0.8333, 0.5, 0.3741], ["C", 0.0, 0.8333, 0.3741], ["C", 0.0, 0.3333, 0.3741], ["H", 0.1667, 0.6667, 0.3502], ["H", 0.3333, 0.0, 0.3502], ["H", 0.1667, 0.1667, 0.3502], ["H", 0.3333, 0.5, 0.3502], ["H", 0.5, 0.8333, 0.3502], ["H", 0.5, 0.3333, 0.3502], ["H", 0.6667, 0.6667, 0.3502], ["H", 0.8333, 0.0, 0.3502], ["H", 0.6667, 0.1667, 0.3502], ["H", 0.8333, 0.5, 0.3502], ["H", 0.0, 0.8333, 0.3502], ["H", 0.0, 0.3333, 0.3502], ["Si", 0.9988, 0.5044, 0.9972], ["Si", 0.1713, 0.8527, 0.0], ["Si", 0.9982, 0.0049, 0.0024], ["Si", 0.1694, 0.3374, 0.9973], ["Si", 0.3335, 0.6697, 0.9995], ["Si", 0.3403, 0.1741, 0.0004], ["Si", 0.5031, 0.504, 0.9986], ["Si", 0.6643, 0.8327, 0.0003], ["Si", 0.5032, 0.0056, 0.0], ["Si", 0.6693, 0.341, 0.0003], ["Si", 0.8469, 0.6767, 0.0003], ["Si", 0.8314, 0.1663, 0.9991], ["C", 0.1667, 0.6742, 0.0118], ["C", 0.3405, 0.0082, 0.0152], ["C", 0.1692, 0.1717, 0.0135], ["C", 0.3357, 0.5029, 0.0131], ["C", 0.4998, 0.8355, 0.0142], ["C", 0.5038, 0.3414, 0.0148], ["C", 0.671, 0.6688, 0.013], ["C", 0.8298, 0.0019, 0.015], ["C", 0.67, 0.1729, 0.014], ["C", 0.837, 0.5056, 0.0143], ["C", 0.0032, 0.8419, 0.0163], ["C", 0.0009, 0.3362, 0.0118], ["Si", 0.1663, 0.668, 0.0552], ["Si", 0.3345, 0.0012, 0.0566], ["Si", 0.1674, 0.168, 0.056], ["Si", 0.3337, 0.5, 0.0557], ["Si", 0.4997, 0.8336, 0.0562], ["Si", 0.5008, 0.3352, 0.0565], ["Si", 0.6673, 0.6665, 0.0559], ["Si", 0.8323, 0.0003, 0.0567], ["Si", 0.6675, 0.1678, 0.0561], ["Si", 0.8342, 0.501, 0.0561], ["Si", 0.0005, 0.8344, 0.0572], ["Si", 0.0001, 0.334, 0.0551], ["C", 0.1667, 0.5, 0.0704], ["C", 0.3333, 0.8333, 0.0704], ["C", 0.1667, 1.0, 0.0704], ["C", 0.3333, 0.3333, 0.0704], ["C", 0.5, 0.6667, 0.0704], ["C", 0.5, 0.1667, 0.0704], ["C", 0.6667, 0.5, 0.0704], ["C", 0.8333, 0.8333, 0.0704], ["C", 0.6667, 1.0, 0.0704], ["C", 0.8333, 0.3333, 0.0704], ["C", 0.0, 0.6667, 0.0704], ["C", 0.0, 0.1667, 0.0704], ["Si", 0.1667, 0.5, 0.1128], ["Si", 0.3333, 0.8333, 0.1128], ["Si", 0.1667, 1.0, 0.1128], ["Si", 0.3333, 0.3333, 0.1128], ["Si", 0.5, 0.6667, 0.1128], ["Si", 0.5, 0.1667, 0.1128], ["Si", 0.6667, 0.5, 0.1128], ["Si", 0.8333, 0.8333, 0.1128], ["Si", 0.6667, 1.0, 0.1128], ["Si", 0.8333, 0.3333, 0.1128], ["Si", 0.0, 0.6667, 0.1128], ["Si", 0.0, 0.1667, 0.1128], ["C", 0.1667, 0.6667, 0.1269], ["C", 0.3333, 0.0, 0.1269], ["C", 0.1667, 0.1667, 0.1269], ["C", 0.3333, 0.5, 0.1269], ["C", 0.5, 0.8333, 0.1269], ["C", 0.5, 0.3333, 0.1269], ["C", 0.6667, 0.6667, 0.1269], ["C", 0.8333, 0.0, 0.1269], ["C", 0.6667, 0.1667, 0.1269], ["C", 0.8333, 0.5, 0.1269], ["C", 0.0, 0.8333, 0.1269], ["C", 0.0, 0.3333, 0.1269], ["Si", 0.1667, 0.6667, 0.1692], ["Si", 0.3333, 0.0, 0.1692], ["Si", 0.1667, 0.1667, 0.1692], ["Si", 0.3333, 0.5, 0.1692], ["Si", 0.5, 0.8333, 0.1692], ["Si", 0.5, 0.3333, 0.1692], ["Si", 0.6667, 0.6667, 0.1692], ["Si", 0.8333, 0.0, 0.1692], ["Si", 0.6667, 0.1667, 0.1692], ["Si", 0.8333, 0.5, 0.1692], ["Si", 0.0, 0.8333, 0.1692], ["Si", 0.0, 0.3333, 0.1692], ["C", 1.0, 0.5, 0.1832], ["C", 0.1667, 0.8333, 0.1832], ["C", 0.0, 0.0, 0.1832], ["C", 0.1667, 0.3333, 0.1832], ["C", 0.3333, 0.6667, 0.1832], ["C", 0.3333, 0.1667, 0.1832], ["C", 0.5, 0.5, 0.1832], ["C", 0.6667, 0.8333, 0.1832], ["C", 0.5, 1.0, 0.1832], ["C", 0.6667, 0.3333, 0.1832], ["C", 0.8333, 0.6667, 0.1832], ["C", 0.8333, 0.1667, 0.1832], ["Si", 1.0, 0.5, 0.2256], ["Si", 0.1667, 0.8333, 0.2256], ["Si", 0.0, 0.0, 0.2256], ["Si", 0.1667, 0.3333, 0.2256], ["Si", 0.3333, 0.6667, 0.2256], ["Si", 0.3333, 0.1667, 0.2256], ["Si", 0.5, 0.5, 0.2256], ["Si", 0.6667, 0.8333, 0.2256], ["Si", 0.5, 1.0, 0.2256], ["Si", 0.6667, 0.3333, 0.2256], ["Si", 0.8333, 0.6667, 0.2256], ["Si", 0.8333, 0.1667, 0.2256], ["C", 0.1667, 0.6667, 0.2397], ["C", 0.3333, 0.0, 0.2397], ["C", 0.1667, 0.1667, 0.2397], ["C", 0.3333, 0.5, 0.2397], ["C", 0.5, 0.8333, 0.2397], ["C", 0.5, 0.3333, 0.2397], ["C", 0.6667, 0.6667, 0.2397], ["C", 0.8333, 0.0, 0.2397], ["C", 0.6667, 0.1667, 0.2397], ["C", 0.8333, 0.5, 0.2397], ["C", 0.0, 0.8333, 0.2397], ["C", 0.0, 0.3333, 0.2397], ["H", 0.1667, 0.6667, 0.2637], ["H", 0.3333, 0.0, 0.2637], ["H", 0.1667, 0.1667, 0.2637], ["H", 0.3333, 0.5, 0.2637], ["H", 0.5, 0.8333, 0.2637], ["H", 0.5, 0.3333, 0.2637], ["H", 0.6667, 0.6667, 0.2637], ["H", 0.8333, 0.0, 0.2637], ["H", 0.6667, 0.1667, 0.2637], ["H", 0.8333, 0.5, 0.2637], ["H", 0.0, 0.8333, 0.2637], ["H", 0.0, 0.3333, 0.2637], ["O", 0.4398, 0.9035, 0.7563], ["O", 0.7611, 0.2521, 0.6937], ["O", 0.7903, 0.4583, 0.7445], ["Al", 0.8708, 0.3289, 0.9], ["O", 0.6008, 0.6981, 0.8988], ["Al", 0.5152, 0.1804, 0.8846], ["O", 0.701, 0.991, 0.9159], ["O", 0.8415, 0.1573, 0.6477], ["O", 0.1816, 0.8365, 0.6499], ["O", 0.518, 0.0123, 0.8664], ["Al", 0.1802, 0.585, 0.6864], ["O", 0.0779, 0.7682, 0.9201], ["O", 0.175, 0.9097, 0.9662], ["O", 0.9834, 0.5032, 0.9611], ["O", 0.2441, 0.7641, 0.7014], ["Al", 0.8899, 0.0766, 0.7279], ["O", 0.1757, 0.4416, 0.842], ["O", 0.1627, 0.3118, 0.6517], ["O", 0.5099, 0.5086, 0.9599], ["O", 0.2055, 0.7926, 0.8703], ["O", 0.8708, 0.2303, 0.7483], ["O", 0.7678, 0.9384, 0.8537], ["O", 0.0279, 0.0608, 0.7484], ["Al", 0.0086, 0.6701, 0.8726], ["O", 0.8111, 0.1341, 0.9619], ["O", 0.3764, 0.0234, 0.9138], ["O", 0.477, 0.2948, 0.9109], ["Al", 0.8119, 0.9624, 0.9428], ["Al", 0.8484, 0.0005, 0.6681], ["Al", 0.7774, 0.7143, 0.8987], ["Al", 0.3416, 0.9428, 0.8498], ["Al", 0.5801, 0.1908, 0.6793], ["O", 0.6491, 0.3395, 0.6493], ["Al", 0.4219, 0.0511, 0.7832], ["O", 0.0777, 0.1627, 0.8581], ["Al", 0.0402, 0.3008, 0.864], ["O", 0.3125, 0.4648, 0.9027], ["O", 0.6878, 0.2303, 0.9109], ["Al", 0.8569, 0.3588, 0.7254], ["Al", 0.9273, 0.5927, 0.9354], ["O", 0.8879, 0.7323, 0.8698], ["O", 0.0184, 0.2963, 0.9044], ["O", 0.3331, 0.6504, 0.6543], ["O", 0.6174, 0.6149, 0.6984], ["Sn", 0.6255, 0.4879, 0.7346], ["Al", 0.6803, 0.7921, 0.7219], ["Al", 0.3273, 0.1442, 0.929], ["Al", 0.5267, 0.3587, 0.825], ["Al", 0.5418, 0.6172, 0.783], ["O", 0.5847, 0.8054, 0.796], ["Al", 0.9295, 0.0374, 0.8351], ["O", 0.3749, 0.3633, 0.8449], ["O", 0.8028, 0.6322, 0.6515], ["O", 0.3629, 0.8886, 0.8136], ["Al", 0.0254, 0.8839, 0.9431], ["O", 0.954, 0.5583, 0.8405], ["O", 0.5781, 0.3576, 0.6985], ["Al", 0.7985, 0.386, 0.8424], ["O", 0.9718, 0.1712, 0.6933], ["O", 0.8674, 0.2852, 0.8606], ["O", 0.724, 0.9509, 0.7455], ["Al", 0.5939, 0.4167, 0.9379], ["O", 0.7472, 0.5603, 0.9208], ["O", 0.6597, 0.8246, 0.9635], ["Al", 0.2777, 0.3979, 0.7346], ["O", 0.5253, 0.0483, 0.65], ["O", 0.5121, 0.0128, 0.9641], ["O", 0.4033, 0.779, 0.909], ["Al", 0.4219, 0.8736, 0.7177], ["Al", 0.0577, 0.1453, 0.7826], ["Al", 0.46, 0.6267, 0.6811], ["O", 0.0068, 0.0196, 0.6496], ["O", 0.4394, 0.6965, 0.8513], ["Al", 0.2684, 0.8352, 0.909], ["O", 0.6221, 0.3274, 0.8563], ["Al", 0.6087, 0.9474, 0.772], ["O", 0.9125, 0.1463, 0.8041], ["O", 0.2977, 0.5235, 0.7049], ["O", 0.4096, 0.1851, 0.809], ["Al", 0.6426, 0.4961, 0.6692], ["O", 0.3443, 0.5931, 0.794], ["O", 0.8794, 0.8714, 0.9203], ["O", 0.8327, 0.9155, 0.7023], ["O", 0.6295, 0.1077, 0.7871], ["O", 0.178, 0.3279, 0.7722], ["O", 0.0106, 0.4377, 0.7896], ["Sn", 0.4479, 0.6403, 0.9318], ["O", 0.022, 0.4788, 0.6517], ["Al", 0.1661, 0.2982, 0.9236], ["O", 0.8948, 0.7019, 0.9648], ["Al", 0.2472, 0.1673, 0.8381], ["O", 0.4448, 0.466, 0.7535], ["Al", 0.1713, 0.4481, 0.8], ["O", 0.6857, 0.6869, 0.7536], ["O", 0.3137, 0.1629, 0.6516], ["Al", 0.651, 0.098, 0.9386], ["Sn", 0.5923, 0.8759, 0.8785], ["O", 0.4972, 0.5125, 0.6508], ["O", 0.1544, 0.0003, 0.6967], ["O", 0.6912, 0.8542, 0.65], ["O", 0.6699, 0.3508, 0.9641], ["Al", 0.1946, 0.0809, 0.7322], ["Al", 0.9375, 0.3052, 0.675], ["O", 0.0915, 0.0562, 0.8124], ["Al", 0.169, 0.1657, 0.6748], ["O", 0.4368, 0.0342, 0.7005], ["Al", 0.2565, 0.926, 0.6831], ["O", 0.949, 0.5166, 0.9001], ["O", 0.9726, 0.9962, 0.9661], ["O", 0.0214, 0.4491, 0.7053], ["O", 0.5211, 0.788, 0.7053], ["O", 0.7621, 0.3666, 0.8041], ["O", 0.3321, 0.6617, 0.9633], ["O", 0.3252, 0.0913, 0.8617], ["O", 0.165, 0.1337, 0.9208], ["O", 0.3685, 0.2024, 0.9654], ["Al", 0.3494, 0.5029, 0.8614], ["O", 0.597, 0.5214, 0.8059], ["Al", 0.8263, 0.2505, 0.7869], ["Al", 0.4199, 0.7547, 0.8146], ["Sn", 0.9313, 0.5875, 0.7925], ["O", 0.1748, 0.3448, 0.9612], ["O", 0.2483, 0.2504, 0.7128], ["O", 0.3005, 0.059, 0.7576]]}, "structure_after_r2scan": {"lattice_angstrom": [[9.228, 5.328, 0.0], [-9.228, 5.328, 0.0], [0.0, 0.0, 44.64]], "sites_fractional": [["Si", 0.0039, 0.4937, 0.6155], ["Si", 0.1695, 0.832, 0.6144], ["Si", 0.0016, 0.9982, 0.6129], ["Si", 0.1644, 0.3249, 0.6159], ["Si", 0.3327, 0.6621, 0.6169], ["Si", 0.3301, 0.1639, 0.6154], ["Si", 0.4962, 0.4988, 0.6135], ["Si", 0.6695, 0.8336, 0.6141], ["Si", 0.504, 0.0063, 0.615], ["Si", 0.6649, 0.3305, 0.613], ["Si", 0.8285, 0.6584, 0.6161], ["Si", 0.8332, 0.1615, 0.6115], ["C", 0.1671, 0.6622, 0.6011], ["C", 0.3333, 0.9992, 0.5998], ["C", 0.166, 0.1631, 0.599], ["C", 0.3287, 0.4956, 0.6008], ["C", 0.4977, 0.8313, 0.6019], ["C", 0.4968, 0.3312, 0.6], ["C", 0.6644, 0.6636, 0.5998], ["C", 0.8336, 0.9957, 0.5982], ["C", 0.6685, 0.1666, 0.5987], ["C", 0.8357, 0.4959, 0.6006], ["C", 0.9972, 0.8269, 0.6012], ["C", 0.0008, 0.3289, 0.5995], ["Si", 0.1673, 0.666, 0.5584], ["Si", 0.3339, 0.0007, 0.558], ["Si", 0.1673, 0.1669, 0.5575], ["Si", 0.3324, 0.4995, 0.5582], ["Si", 0.4993, 0.833, 0.5587], ["Si", 0.4992, 0.333, 0.5578], ["Si", 0.667, 0.6667, 0.5579], ["Si", 0.8338, 0.9994, 0.557], ["Si", 0.6672, 0.1672, 0.5572], ["Si", 0.8347, 0.4999, 0.5582], ["Si", 0.9994, 0.8321, 0.5583], ["Si", 0.001, 0.3334, 0.5577], ["C", 0.1667, 0.5, 0.5435], ["C", 0.3333, 0.8333, 0.5435], ["C", 0.1667, 1.0, 0.5435], ["C", 0.3333, 0.3333, 0.5435], ["C", 0.5, 0.6667, 0.5435], ["C", 0.5, 0.1667, 0.5435], ["C", 0.6667, 0.5, 0.5435], ["C", 0.8333, 0.8333, 0.5435], ["C", 0.6667, 1.0, 0.5435], ["C", 0.8333, 0.3333, 0.5435], ["C", 0.0, 0.6667, 0.5435], ["C", 0.0, 0.1667, 0.5435], ["Si", 0.1667, 0.5, 0.5011], ["Si", 0.3333, 0.8333, 0.5011], ["Si", 0.1667, 1.0, 0.5011], ["Si", 0.3333, 0.3333, 0.5011], ["Si", 0.5, 0.6667, 0.5011], ["Si", 0.5, 0.1667, 0.5011], ["Si", 0.6667, 0.5, 0.5011], ["Si", 0.8333, 0.8333, 0.5011], ["Si", 0.6667, 1.0, 0.5011], ["Si", 0.8333, 0.3333, 0.5011], ["Si", 0.0, 0.6667, 0.5011], ["Si", 0.0, 0.1667, 0.5011], ["C", 0.1667, 0.6667, 0.487], ["C", 0.3333, 0.0, 0.487], ["C", 0.1667, 0.1667, 0.487], ["C", 0.3333, 0.5, 0.487], ["C", 0.5, 0.8333, 0.487], ["C", 0.5, 0.3333, 0.487], ["C", 0.6667, 0.6667, 0.487], ["C", 0.8333, 0.0, 0.487], ["C", 0.6667, 0.1667, 0.487], ["C", 0.8333, 0.5, 0.487], ["C", 0.0, 0.8333, 0.487], ["C", 0.0, 0.3333, 0.487], ["Si", 0.1667, 0.6667, 0.4447], ["Si", 0.3333, 0.0, 0.4447], ["Si", 0.1667, 0.1667, 0.4447], ["Si", 0.3333, 0.5, 0.4447], ["Si", 0.5, 0.8333, 0.4447], ["Si", 0.5, 0.3333, 0.4447], ["Si", 0.6667, 0.6667, 0.4447], ["Si", 0.8333, 0.0, 0.4447], ["Si", 0.6667, 0.1667, 0.4447], ["Si", 0.8333, 0.5, 0.4447], ["Si", 0.0, 0.8333, 0.4447], ["Si", 0.0, 0.3333, 0.4447], ["C", 1.0, 0.5, 0.4307], ["C", 0.1667, 0.8333, 0.4307], ["C", 0.0, 0.0, 0.4307], ["C", 0.1667, 0.3333, 0.4307], ["C", 0.3333, 0.6667, 0.4307], ["C", 0.3333, 0.1667, 0.4307], ["C", 0.5, 0.5, 0.4307], ["C", 0.6667, 0.8333, 0.4307], ["C", 0.5, 1.0, 0.4307], ["C", 0.6667, 0.3333, 0.4307], ["C", 0.8333, 0.6667, 0.4307], ["C", 0.8333, 0.1667, 0.4307], ["Si", 1.0, 0.5, 0.3883], ["Si", 0.1667, 0.8333, 0.3883], ["Si", 0.0, 0.0, 0.3883], ["Si", 0.1667, 0.3333, 0.3883], ["Si", 0.3333, 0.6667, 0.3883], ["Si", 0.3333, 0.1667, 0.3883], ["Si", 0.5, 0.5, 0.3883], ["Si", 0.6667, 0.8333, 0.3883], ["Si", 0.5, 1.0, 0.3883], ["Si", 0.6667, 0.3333, 0.3883], ["Si", 0.8333, 0.6667, 0.3883], ["Si", 0.8333, 0.1667, 0.3883], ["C", 0.1667, 0.6667, 0.3741], ["C", 0.3333, 0.0, 0.3741], ["C", 0.1667, 0.1667, 0.3741], ["C", 0.3333, 0.5, 0.3741], ["C", 0.5, 0.8333, 0.3741], ["C", 0.5, 0.3333, 0.3741], ["C", 0.6667, 0.6667, 0.3741], ["C", 0.8333, 0.0, 0.3741], ["C", 0.6667, 0.1667, 0.3741], ["C", 0.8333, 0.5, 0.3741], ["C", 0.0, 0.8333, 0.3741], ["C", 0.0, 0.3333, 0.3741], ["H", 0.1667, 0.6667, 0.3502], ["H", 0.3333, 0.0, 0.3502], ["H", 0.1667, 0.1667, 0.3502], ["H", 0.3333, 0.5, 0.3502], ["H", 0.5, 0.8333, 0.3502], ["H", 0.5, 0.3333, 0.3502], ["H", 0.6667, 0.6667, 0.3502], ["H", 0.8333, 0.0, 0.3502], ["H", 0.6667, 0.1667, 0.3502], ["H", 0.8333, 0.5, 0.3502], ["H", 0.0, 0.8333, 0.3502], ["H", 0.0, 0.3333, 0.3502], ["Si", 0.9971, 0.5021, 0.9971], ["Si", 0.1692, 0.8496, 0.9997], ["Si", 0.996, 0.002, 0.002], ["Si", 0.1673, 0.3353, 0.9973], ["Si", 0.3318, 0.6678, 0.9995], ["Si", 0.3378, 0.1718, 0.0004], ["Si", 0.5006, 0.5015, 0.9986], ["Si", 0.6627, 0.8307, 0.0003], ["Si", 0.5005, 0.0028, 1.0], ["Si", 0.6673, 0.3386, 0.0001], ["Si", 0.8433, 0.673, 0.0004], ["Si", 0.8293, 0.1635, 0.9988], ["C", 0.1645, 0.6716, 0.0118], ["C", 0.3373, 0.0052, 0.015], ["C", 0.1663, 0.1688, 0.0134], ["C", 0.3334, 0.5004, 0.0131], ["C", 0.4977, 0.8332, 0.0142], ["C", 0.5013, 0.3385, 0.0147], ["C", 0.6685, 0.666, 0.013], ["C", 0.8283, 0.9997, 0.0149], ["C", 0.6676, 0.1703, 0.0137], ["C", 0.8344, 0.5024, 0.0143], ["C", 0.0006, 0.8387, 0.016], ["C", 0.9985, 0.3336, 0.0117], ["Si", 0.1662, 0.668, 0.0551], ["Si", 0.3344, 0.001, 0.0565], ["Si", 0.1671, 0.1676, 0.0559], ["Si", 0.3338, 0.4998, 0.0556], ["Si", 0.4997, 0.8336, 0.0562], ["Si", 0.5008, 0.3351, 0.0563], ["Si", 0.6672, 0.6662, 0.0558], ["Si", 0.8323, 0.0002, 0.0566], ["Si", 0.6675, 0.1678, 0.0559], ["Si", 0.8341, 0.5007, 0.0561], ["Si", 0.0005, 0.8344, 0.057], ["Si", 0.9998, 0.3336, 0.0551], ["C", 0.1667, 0.5, 0.0704], ["C", 0.3333, 0.8333, 0.0704], ["C", 0.1667, 1.0, 0.0704], ["C", 0.3333, 0.3333, 0.0704], ["C", 0.5, 0.6667, 0.0704], ["C", 0.5, 0.1667, 0.0704], ["C", 0.6667, 0.5, 0.0704], ["C", 0.8333, 0.8333, 0.0704], ["C", 0.6667, 1.0, 0.0704], ["C", 0.8333, 0.3333, 0.0704], ["C", 0.0, 0.6667, 0.0704], ["C", 0.0, 0.1667, 0.0704], ["Si", 0.1667, 0.5, 0.1128], ["Si", 0.3333, 0.8333, 0.1128], ["Si", 0.1667, 1.0, 0.1128], ["Si", 0.3333, 0.3333, 0.1128], ["Si", 0.5, 0.6667, 0.1128], ["Si", 0.5, 0.1667, 0.1128], ["Si", 0.6667, 0.5, 0.1128], ["Si", 0.8333, 0.8333, 0.1128], ["Si", 0.6667, 1.0, 0.1128], ["Si", 0.8333, 0.3333, 0.1128], ["Si", 0.0, 0.6667, 0.1128], ["Si", 0.0, 0.1667, 0.1128], ["C", 0.1667, 0.6667, 0.1269], ["C", 0.3333, 0.0, 0.1269], ["C", 0.1667, 0.1667, 0.1269], ["C", 0.3333, 0.5, 0.1269], ["C", 0.5, 0.8333, 0.1269], ["C", 0.5, 0.3333, 0.1269], ["C", 0.6667, 0.6667, 0.1269], ["C", 0.8333, 0.0, 0.1269], ["C", 0.6667, 0.1667, 0.1269], ["C", 0.8333, 0.5, 0.1269], ["C", 0.0, 0.8333, 0.1269], ["C", 0.0, 0.3333, 0.1269], ["Si", 0.1667, 0.6667, 0.1692], ["Si", 0.3333, 0.0, 0.1692], ["Si", 0.1667, 0.1667, 0.1692], ["Si", 0.3333, 0.5, 0.1692], ["Si", 0.5, 0.8333, 0.1692], ["Si", 0.5, 0.3333, 0.1692], ["Si", 0.6667, 0.6667, 0.1692], ["Si", 0.8333, 0.0, 0.1692], ["Si", 0.6667, 0.1667, 0.1692], ["Si", 0.8333, 0.5, 0.1692], ["Si", 0.0, 0.8333, 0.1692], ["Si", 0.0, 0.3333, 0.1692], ["C", 1.0, 0.5, 0.1832], ["C", 0.1667, 0.8333, 0.1832], ["C", 0.0, 0.0, 0.1832], ["C", 0.1667, 0.3333, 0.1832], ["C", 0.3333, 0.6667, 0.1832], ["C", 0.3333, 0.1667, 0.1832], ["C", 0.5, 0.5, 0.1832], ["C", 0.6667, 0.8333, 0.1832], ["C", 0.5, 1.0, 0.1832], ["C", 0.6667, 0.3333, 0.1832], ["C", 0.8333, 0.6667, 0.1832], ["C", 0.8333, 0.1667, 0.1832], ["Si", 1.0, 0.5, 0.2256], ["Si", 0.1667, 0.8333, 0.2256], ["Si", 0.0, 0.0, 0.2256], ["Si", 0.1667, 0.3333, 0.2256], ["Si", 0.3333, 0.6667, 0.2256], ["Si", 0.3333, 0.1667, 0.2256], ["Si", 0.5, 0.5, 0.2256], ["Si", 0.6667, 0.8333, 0.2256], ["Si", 0.5, 1.0, 0.2256], ["Si", 0.6667, 0.3333, 0.2256], ["Si", 0.8333, 0.6667, 0.2256], ["Si", 0.8333, 0.1667, 0.2256], ["C", 0.1667, 0.6667, 0.2397], ["C", 0.3333, 0.0, 0.2397], ["C", 0.1667, 0.1667, 0.2397], ["C", 0.3333, 0.5, 0.2397], ["C", 0.5, 0.8333, 0.2397], ["C", 0.5, 0.3333, 0.2397], ["C", 0.6667, 0.6667, 0.2397], ["C", 0.8333, 0.0, 0.2397], ["C", 0.6667, 0.1667, 0.2397], ["C", 0.8333, 0.5, 0.2397], ["C", 0.0, 0.8333, 0.2397], ["C", 0.0, 0.3333, 0.2397], ["H", 0.1667, 0.6667, 0.2637], ["H", 0.3333, 0.0, 0.2637], ["H", 0.1667, 0.1667, 0.2637], ["H", 0.3333, 0.5, 0.2637], ["H", 0.5, 0.8333, 0.2637], ["H", 0.5, 0.3333, 0.2637], ["H", 0.6667, 0.6667, 0.2637], ["H", 0.8333, 0.0, 0.2637], ["H", 0.6667, 0.1667, 0.2637], ["H", 0.8333, 0.5, 0.2637], ["H", 0.0, 0.8333, 0.2637], ["H", 0.0, 0.3333, 0.2637], ["O", 0.4343, 0.8815, 0.7558], ["O", 0.7572, 0.2392, 0.6935], ["O", 0.7828, 0.4388, 0.7441], ["Al", 0.8561, 0.317, 0.9004], ["O", 0.5906, 0.6879, 0.8996], ["Al", 0.5007, 0.1621, 0.8851], ["O", 0.6919, 0.979, 0.9156], ["O", 0.8394, 0.1486, 0.6477], ["O", 0.1806, 0.8299, 0.6498], ["O", 0.5008, 0.9958, 0.8662], ["Al", 0.1754, 0.5688, 0.6859], ["O", 0.0661, 0.7554, 0.9199], ["O", 0.1688, 0.9017, 0.9656], ["O", 0.9789, 0.4977, 0.961], ["O", 0.239, 0.7471, 0.7015], ["Al", 0.8847, 0.0576, 0.7283], ["O", 0.1575, 0.4178, 0.8417], ["O", 0.1541, 0.3033, 0.6522], ["O", 0.5036, 0.5022, 0.9596], ["O", 0.1904, 0.7775, 0.8691], ["O", 0.8634, 0.2096, 0.7479], ["O", 0.7422, 0.9147, 0.8525], ["O", 0.0215, 0.0398, 0.7494], ["Al", 0.9931, 0.6551, 0.8717], ["O", 0.8067, 0.1279, 0.9616], ["O", 0.3606, 0.0109, 0.9132], ["O", 0.4676, 0.2827, 0.9108], ["Al", 0.8063, 0.9538, 0.9424], ["Al", 0.8446, 0.9886, 0.6685], ["Al", 0.7675, 0.7047, 0.8984], ["Al", 0.328, 0.9277, 0.8479], ["Al", 0.5763, 0.1791, 0.6793], ["O", 0.6484, 0.3326, 0.6494], ["Al", 0.4177, 0.0252, 0.782], ["O", 0.0436, 0.1361, 0.8608], ["Al", 0.0202, 0.2844, 0.8645], ["O", 0.3011, 0.4527, 0.9025], ["O", 0.674, 0.2151, 0.9111], ["Al", 0.853, 0.3411, 0.7255], ["Al", 0.9162, 0.5808, 0.9353], ["O", 0.8782, 0.7245, 0.8692], ["O", 0.0069, 0.2891, 0.9048], ["O", 0.3306, 0.6412, 0.6543], ["O", 0.6138, 0.5991, 0.6988], ["Sn", 0.6167, 0.4681, 0.7345], ["Al", 0.6769, 0.7733, 0.722], ["Al", 0.3166, 0.1341, 0.9293], ["Al", 0.498, 0.3255, 0.825], ["Al", 0.5301, 0.5924, 0.7834], ["O", 0.5737, 0.7794, 0.7958], ["Al", 0.9053, 0.014, 0.8352], ["O", 0.3462, 0.3324, 0.8452], ["O", 0.7986, 0.6257, 0.6515], ["O", 0.3533, 0.8646, 0.8129], ["Al", 0.0135, 0.8678, 0.9436], ["O", 0.9321, 0.5386, 0.8401], ["O", 0.5698, 0.3414, 0.6982], ["Al", 0.7774, 0.3639, 0.8419], ["O", 0.9651, 0.1545, 0.6937], ["O", 0.849, 0.2683, 0.8611], ["O", 0.721, 0.9293, 0.7461], ["Al", 0.5841, 0.407, 0.9377], ["O", 0.7372, 0.5505, 0.9203], ["O", 0.6567, 0.8208, 0.9637], ["Al", 0.2692, 0.38, 0.7344], ["O", 0.5216, 0.0425, 0.6498], ["O", 0.5058, 0.0066, 0.964], ["O", 0.3888, 0.7651, 0.9085], ["Al", 0.4179, 0.8561, 0.7172], ["Al", 0.0507, 0.1245, 0.7837], ["Al", 0.4553, 0.6122, 0.6809], ["O", 0.0037, 0.0114, 0.6496], ["O", 0.4239, 0.6738, 0.8514], ["Al", 0.2541, 0.8225, 0.9079], ["O", 0.602, 0.305, 0.8559], ["Al", 0.6019, 0.9218, 0.7719], ["O", 0.903, 0.1275, 0.8041], ["O", 0.2935, 0.5068, 0.7046], ["O", 0.4184, 0.1591, 0.8065], ["Al", 0.6398, 0.4852, 0.6691], ["O", 0.3341, 0.5693, 0.7942], ["O", 0.8716, 0.8608, 0.9201], ["O", 0.8287, 0.8982, 0.7022], ["O", 0.6243, 0.082, 0.7866], ["O", 0.1682, 0.3063, 0.7723], ["O", 0.0039, 0.4219, 0.7878], ["Sn", 0.4351, 0.6269, 0.9316], ["O", 0.0207, 0.4724, 0.6521], ["Al", 0.1557, 0.2917, 0.9238], ["O", 0.8869, 0.6929, 0.9647], ["Al", 0.2053, 0.1419, 0.8453], ["O", 0.435, 0.4433, 0.7533], ["Al", 0.1601, 0.4272, 0.7995], ["O", 0.6767, 0.6641, 0.754], ["O", 0.311, 0.16, 0.6515], ["Al", 0.645, 0.0856, 0.9388], ["Sn", 0.5747, 0.86, 0.879], ["O", 0.4949, 0.5045, 0.6508], ["O", 0.1482, 0.9837, 0.6965], ["O", 0.688, 0.8476, 0.65], ["O", 0.667, 0.3495, 0.9639], ["Al", 0.1867, 0.0618, 0.7322], ["Al", 0.9367, 0.2923, 0.675], ["O", 0.0767, 0.0376, 0.8151], ["Al", 0.1634, 0.1527, 0.6747], ["O", 0.4327, 0.0173, 0.7003], ["Al", 0.2506, 0.9088, 0.6838], ["O", 0.9354, 0.5043, 0.8997], ["O", 0.9678, 0.9882, 0.9657], ["O", 0.0184, 0.4323, 0.7055], ["O", 0.518, 0.7718, 0.7053], ["O", 0.755, 0.3428, 0.8034], ["O", 0.3278, 0.6579, 0.9633], ["O", 0.308, 0.0732, 0.8606], ["O", 0.1599, 0.1319, 0.9194], ["O", 0.3632, 0.197, 0.9652], ["Al", 0.3325, 0.4827, 0.8611], ["O", 0.5752, 0.4929, 0.8074], ["Al", 0.8151, 0.2259, 0.7864], ["Al", 0.4098, 0.7317, 0.8146], ["Sn", 0.9179, 0.5604, 0.7921], ["O", 0.1712, 0.3404, 0.9612], ["O", 0.2382, 0.2315, 0.713], ["O", 0.2931, 0.0341, 0.7567]]}, "definitions": "The barrier for holes is the channel's valence edge less the insulator's, and that for electrons is the insulator's conduction edge less the channel's. By our own rule, the glass's valence edge passes over one filled level for every 20 anions, which in oxides usually puts it 0.2 to 0.7 eV under the highest, and with nitrogen can put it further. Its conduction edge passes over up to as many empty levels that are spread over fewer than ten atoms.", "notes_on_the_results": {"why_null": "Most of this design's stacks have no gap, so charge can cross their interfaces and pin the line-up. The mean barriers are left null, as are those of each stack with no gap."}, "run_times": ["r²SCAN and HSE06 on the channel's crystal (8 atoms): 8 s on 16 vCPUs (Intel Xeon).", "melt, quench and vibrations of the glass with PET-MAD, 6 runs (125 atoms): 1,728 to 5,541 s each on 4 vCPUs (AMD EPYC, Intel Xeon).", "r²SCAN relaxation of the glass in the DFT code, 6 runs (125 atoms): 141 to 239 s each on 16 vCPUs (AMD EPYC).", "levels of the glass in the DFT code, once with HSE06 and twice with dielectric-dependent PBE0, 6 runs (125 atoms): 172 to 336 s each on 16 vCPUs (AMD EPYC, Intel Xeon).", "melt and quench of the insulator on the channel with PET-MAD, 10 runs (292 atoms): 1,385 to 2,320 s each on 16 vCPUs (AMD EPYC).", "r²SCAN relaxation of the stack in the DFT code, 10 runs (388 atoms): 195 to 873 s each on 16 vCPUs (AMD EPYC, Intel Xeon)."]}